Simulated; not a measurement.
{"series": "Competing phases: rutile TiO₂ with 1 Y for Ti and 1 M for Ti in 16 formula units, in the lowest arrangement found, stress-free", "what_changes": "M", "about": "These values are gathered from the members' own records, and the series may have further members that aren't given here. A pair of members is compared in the methods that have both. The methods disagree on it if two put it in opposite orders, each by more than any stated margin, and it's otherwise too close to tell if one is within that margin. Signs are counted likewise. A percentage is null where the mean size is within the margin. Agreement between methods doesn't show that they're right.", "quantities": [{"quantity": "the anatase phase's energy over the rutile one's, in meV per formula unit", "methods_and_checks": ["DFT in VASP at 0 K, in small ordered cells, from structures that the learned potential PET-MAD proposed. Each functional has its own relaxations, but for HSE06, which is on the r²SCAN+rVV10 structures. Of the checks against measurements that bear on such cells, r²SCAN+rVV10 passed none and missed 1, as the members' records say. A doped cell is one arrangement in one shape of cell, either of which can decide the sign of a change. Every method here puts undoped anatase, brookite and α-PbO₂-type TiO₂ below rutile, though all three are measured to lie above it."], "members": [{"member": "P", "note": "The rutile cell ends in another form in the LDA than in r²SCAN+rVV10 and PBEsol, so their values are for different structures, in which some distances differ by about 3.2 Å or more, even at one volume. ", "r²SCAN+rVV10": -6.2, "PBEsol": -61.1, "LDA": -26.5, "HSE06": -89.1}, {"member": "Sb", "r²SCAN+rVV10": 25.1, "PBEsol": -39.0, "LDA": -8.2, "HSE06": -67.0}, {"member": "Ta", "r²SCAN+rVV10": 9.7, "PBEsol": -51.5, "LDA": -21.8, "HSE06": -83.7}, {"member": "V", "r²SCAN+rVV10": 8.2, "PBEsol": -50.2, "LDA": -19.5, "HSE06": -84.9}], "agreement": {"margin": 1.5, "all methods": {"on_each_member's_sign": {"agree": 1, "disagree": 3}, "on_each_pair's_order": {"agree": 5, "disagree": 0, "too_close_to_tell": 1}}, "PBEsol against r²SCAN+rVV10": {"on_each_member's_sign": {"agree": 1, "disagree": 3}, "on_each_pair's_order": {"agree": 5, "disagree": 0, "too_close_to_tell": 1}, "mean_difference": -59.6, "mean_absolute_difference_as_percent_of_the_mean_size": 485.0, "mean_absolute_difference_in_changes_between_members_as_percent_of_their_mean_size": 31.9}, "LDA against r²SCAN+rVV10": {"on_each_member's_sign": {"agree": 1, "disagree": 3}, "on_each_pair's_order": {"agree": 5, "disagree": 0, "too_close_to_tell": 1}, "mean_difference": -28.2, "mean_absolute_difference_as_percent_of_the_mean_size": 229.3, "mean_absolute_difference_in_changes_between_members_as_percent_of_their_mean_size": 44.9}, "HSE06 against r²SCAN+rVV10": {"on_each_member's_sign": {"agree": 1, "disagree": 3}, "on_each_pair's_order": {"agree": 5, "disagree": 0, "too_close_to_tell": 1}, "mean_difference": -90.4, "mean_absolute_difference_as_percent_of_the_mean_size": 734.8, "mean_absolute_difference_in_changes_between_members_as_percent_of_their_mean_size": 34.1}}}, {"quantity": "the α-PbO₂-type phase's energy over the rutile one's, in meV per formula unit", "methods_and_checks": ["DFT in VASP at 0 K, in small ordered cells, from structures that the learned potential PET-MAD proposed. Each functional has its own relaxations, but for HSE06, which is on the r²SCAN+rVV10 structures. Of the checks against measurements that bear on such cells, r²SCAN+rVV10 passed none and missed 1, as the members' records say. A doped cell is one arrangement in one shape of cell, either of which can decide the sign of a change. Every method here puts undoped anatase, brookite and α-PbO₂-type TiO₂ below rutile, though all three are measured to lie above it."], "members": [{"member": "P", "note": "The rutile cell ends in another form in the LDA than in r²SCAN+rVV10 and PBEsol, so their values are for different structures, in which some distances differ by about 3.2 Å or more, even at one volume. The α-PbO₂-type cell is partly rebuilt, since its framework has 2 bonds that the ideal phase lacks.", "r²SCAN+rVV10": -54.2, "PBEsol": -41.5, "LDA": -48.0, "HSE06": -26.8}, {"member": "Sb", "r²SCAN+rVV10": -47.6, "PBEsol": -42.0, "LDA": -50.0, "HSE06": -28.8}, {"member": "Ta", "r²SCAN+rVV10": -51.8, "PBEsol": -43.7, "LDA": -52.3, "HSE06": -32.9}, {"member": "V", "r²SCAN+rVV10": -44.4, "PBEsol": -35.2, "LDA": -43.8, "HSE06": -23.9}], "agreement": {"margin": 1.5, "all methods": {"on_each_member's_sign": {"agree": 4, "disagree": 0}, "on_each_pair's_order": {"agree": 4, "disagree": 2}}, "PBEsol against r²SCAN+rVV10": {"on_each_member's_sign": {"agree": 4, "disagree": 0}, "on_each_pair's_order": {"agree": 4, "disagree": 1, "too_close_to_tell": 1}, "mean_difference": 8.9, "mean_absolute_difference_as_percent_of_the_mean_size": 18.0, "mean_absolute_difference_in_changes_between_members_as_percent_of_their_mean_size": 66.7}, "LDA against r²SCAN+rVV10": {"on_each_member's_sign": {"agree": 4, "disagree": 0}, "on_each_pair's_order": {"agree": 4, "disagree": 2}, "mean_difference": 0.975, "mean_absolute_difference_as_percent_of_the_mean_size": 4.9, "mean_absolute_difference_in_changes_between_members_as_percent_of_their_mean_size": 80.1}, "HSE06 against r²SCAN+rVV10": {"on_each_member's_sign": {"agree": 4, "disagree": 0}, "on_each_pair's_order": {"agree": 4, "disagree": 2}, "mean_difference": 21.4, "mean_absolute_difference_as_percent_of_the_mean_size": 43.2, "mean_absolute_difference_in_changes_between_members_as_percent_of_their_mean_size": 81.5}}}]}